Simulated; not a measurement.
{"formula": "Sc2Hf2Zr", "space_group": "R-3m", "property": "magnetic ground state among collinear orders", "method": {"name": "r²SCAN", "program": "dft", "known_error": "On metals with no moment on V to Ni or in an f shell in our tests, it told rightly whether a magnet has a net moment or is an antiferromagnet in 4 of 7, gave moments to 7 of 18 that have no magnetic order, and made weak magnets' moments several times too large. Its competing phases and elements may have used any of our builds. Put on one zero, their energies agreed within 0.13 meV per atom in nine of ten, but about one magnetic run in fifty ended in another state."}, "notes": ["The moments are spins alone, and a site's is that within a sphere whose radius is about 0.4 of its atom's shortest bond.", "The values leave out spin–orbit coupling."], "caution": "Some of these results are doubtful; see the notes after them.", "values": {"magnetic_order": "antiferromagnetic", "kind_of_order_is_decided_in_this_method": true, "net_moment_μB_per_formula_unit": 0.0, "site_moments_μB": {"Sc": [0.03, -0.03], "Hf": [0.09, -0.09]}, "list_of_orders": [{"order": "the ground state's order", "energy_meV_per_magnetic_atom": -6.4}, {"order": "parallel spins", "energy_meV_per_magnetic_atom": 0}, {"order": "no moments", "energy_meV_per_magnetic_atom": 0.1}]}, "structure": {"cell": {"a": 3.197, "c": 39.69}, "sites": [["Sc", "6c", 0, 0, 0.4006], ["Hf", "6c", 0, 0, 0.1978], ["Zr", "3a", 0, 0, 0]], "relaxed_in": "r²SCAN", "starting_structure": "a calculated one from the Alexandria database"}, "ground_state": {"method": "r²SCAN", "program": "dft", "energy_above_hull_meV_per_atom": 96}, "notes_on_the_results": {"notes": ["By their coarse meshes of k-points, the list's energies can be several meV off.", "Spins are opposed in all of the Hf–Hf pairs at 3.08 Å and in none at 3.20 Å. The spins form alternating (001) layers, 2.5 to 10.8 Å apart. DFT often gives a metal weak moments that the real one lacks, so this one's may not be real.", "This is the lowest state found from eight collinear starts. The list's distances and energies, per Hf, are from rougher runs with fewer k-points, on the structure relaxed from parallel spins. With the two compared states relaxed and with the full k-points, this state lies 6.0 meV per Hf below parallel spins."]}}